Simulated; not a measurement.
{"formula": "Cs2ZnO2", "space_group": "P2_1/c", "property": "elastic stiffness", "method": {"name": "r²SCAN, from the stresses under strains of about 1% with the atoms relaxed, at 0 K", "program": "dft", "known_error": "In our tests of r²SCAN on semiconductors and insulators without moments, the bulk modulus was typically 6% from the measured one (167 crystals), and the shear modulus 4%, mostly too high (57)."}, "notes": ["The constants are the independent ones, in Voigt's notation, with x along a and y in the plane of a and b.", "The first three moduli are a polycrystal's, as Hill's means of Reuss's and Voigt's bounds, and they give the sound speeds and the Debye temperature. The hydrostatic bulk modulus is a single crystal's, in the limit of zero pressure. The minimum conductivity is Cahill's estimate of what vibrations alone would carry in the same solid fully disordered, at high temperature, and isn't the crystal's.", "An elastically stable crystal can still have unstable vibrations.", "The remaining notes are on the crystal's structure and ground state.", "The gap of an oxide of Zn, Cd, In or tetravalent Sn in r²SCAN is often half the real one."], "structure": {"cell": {"a": 9.866, "b": 6.62, "c": 16.411, "beta": 117.3}, "sites": [["Cs", "4e", 0.0716, 0.0761, 0.1207], ["Cs", "4e", 0.1778, 0.5895, 0.2593], ["Cs", "4e", 0.3554, 0.6748, 0.5239], ["Cs", "4e", 0.4255, 0.1391, 0.6617], ["Zn", "4e", 0.0851, 0.0553, 0.4599], ["Zn", "4e", 0.2536, 0.1326, 0.3721], ["O", "4e", 0.1186, 0.588, 0.8614], ["O", "4e", 0.1302, 0.6175, 0.069], ["O", "4e", 0.2287, 0.2235, 0.9677], ["O", "4e", 0.3556, 0.1905, 0.3053]], "relaxed_in": "r²SCAN", "starting_structure": "a calculated one from the Materials Project"}, "values": {"bulk_modulus_GPa": 30.6, "shear_modulus_GPa": 9.5, "young_modulus_GPa": 25.8, "poisson_ratio": 0.36, "elastically_stable": true, "elastic_constants_GPa": {"C11": 45.1, "C12": 22.1, "C13": 25.4, "C22": 45.6, "C23": 24.6, "C33": 42.0, "C44": 10.3, "C55": 8.0, "C66": 9.5, "C15": -1.7, "C25": -0.8, "C35": -2.2, "C46": -0.6}, "density_g_per_cm3": 5.07, "hydrostatic_bulk_modulus_GPa": 30.5, "bulk_modulus_bounds_GPa": [30.5, 30.8], "shear_modulus_bounds_GPa": [9.4, 9.6], "universal_anisotropy_index": 0.13, "bulk_over_shear_modulus": 3.23, "young_moduli_along_x_y_z_GPa": [28.0, 29.4, 23.2], "linear_compressibilities_along_x_y_z_per_TPa": [10.8, 10.7, 11.4], "longitudinal_sound_speed_km_per_s": 2.92, "transverse_sound_speed_km_per_s": 1.37, "mean_sound_speed_km_per_s": 1.54, "debye_temperature_K": 159, "minimum_lattice_thermal_conductivity_W_per_m_K": 0.38}, "ground_state": {"method": "r²SCAN", "program": "dft", "energy_above_hull_meV_per_atom": 0, "magnetic_order": "none"}, "run_times": {"this_property": ["r²SCAN relaxation in a fixed cell for the elastic constants, 9 runs (40 atoms, 24 k-points): from 14 s (2 steps) to 97 s (5 steps) on 16 vCPUs, summing to 6.3 min."]}}